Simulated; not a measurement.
{"formula": "Al4VO7", "space_group": "Cmcm", "property": "lattice thermal conductivity", "of": {"temperature_K": 600}, "method": {"name": "the phonons' Boltzmann equation with three-phonon, four-phonon and isotope scattering but none by spins, and wave-like tunnelling between branches, on forces from r²SCAN+U", "program": "The DFT code, phono3py 4.13 and FourPhonon 1.3, with our own scripts for the force constants", "known_error": "In our test of r²SCAN near 300 K on 44 crystals that are bonded in three dimensions, it lay typically 13% above single crystals' measured values and 50% above polycrystals', and one in ten was off by a factor of 2. None of those was a metal or a magnet, or held hydrogen."}, "notes": ["The crystal is taken as perfectly ordered, and any mixing of its elements on one kind of site, as in a solid solution, would usually lower the conductivity, and greatly if their masses differ widely.", "The conductivity is a mean over directions, for the perfect lattice as it is at 0 K, whether or not that survives to this temperature.", "The force constants were fitted to the forces in 58 randomly displaced supercells, with Born charges found by perturbation theory with PBEsol+U, on the crystal as relaxed in that, with a U of 2.4 eV on V.", "The forces are those of the antiferromagnetic state that was calculated, at 0 K. Heat that the spins carry is left out, and so is their scattering of phonons. That scattering would lower the lattice's part, above all where the spins are disordered. In our test at 300 K, MnF₂, MnO and MnTe, and NiO and Fe₂O₃ with a U, came out at 0.7 to 1.4 times their measured conductivities, but Cr₂O₃ at 3.4 times.", "The strongest bonds set the cubic forces' share, which says little of a loosely held atom.", "The carriers' medians are weighted by the heat that each mode carries, and that of the free path needn't be the product of the other two. These medians follow whichever modes still carry the heat, so more scattering can raise them.", "Branches are counted from the lowest at each wavevector.", "The phonons' mesh has 294 wavevectors, and a listed mode's share of the heat is that of all its equivalent wavevectors together. The modes nearest Γ also stand for the longer waves that the mesh misses, so their shares, and those of the lowest frequencies, depend on the mesh.", "Tunnelling between branches is in the conductivity, and is left out of the shares of the heat and of the medians.", "The grains' walls are taken to scatter every phonon. The values by axis within one grain have the bulk crystal's tunnelling.", "An element's sites are numbered in the order in which the structure lists them.", "The heat capacity and the diffusivity too are the vibrations' alone.", "Wavevectors q are in the reciprocal axes of the conventional cell.", "The remaining notes are on the crystal's structure and ground state.", "In our tests on oxides, the gap in r²SCAN with a U missed measured ones by 0.5 eV on average, and was about as often too wide as too narrow.", "r²SCAN+U can choose the wrong magnetic order, or give one to a crystal that really has none."], "caution": "The crystal's structure or ground state is in some doubt; see the notes after the results.", "structure": {"cell": {"a": 12.802, "b": 7.168, "c": 5.991}, "sites": [["Al", "8e", 0.1948, 0, 0], ["Al", "8g", 0.1126, 0.3424, 0.25], ["V", "4c", 0, 0.771, 0.25], ["O", "4c", 0, 0.4787, 0.25], ["O", "8g", 0.2294, 0.4812, 0.25], ["O", "16h", 0.1168, 0.199, 0.0134]], "relaxed_in": "r²SCAN+U (U = 1 eV on V)", "starting_structure": "a calculated one from the Alexandria database"}, "values": {"conductivity_W_per_m_K": 8.0, "conductivity_by_axis_W_per_m_K": {"a": 7.0, "b": 7.2, "c": 9.9}, "isotopically_pure_conductivity_W_per_m_K": 8.0, "conductivity_in_100_nm_grains_W_per_m_K": 5.9, "conductivity_by_axis_within_one_100_nm_grain_W_per_m_K": {"a": 5.0, "b": 5.0, "c": 7.8}, "frequency_below_which_heat_is_carried_in_100_nm_grains_cm-1": {"50%": 117, "90%": 431}, "percent_of_heat_by_the_lowest_three_branches_in_100_nm_grains": 50, "lattice_thermal_diffusivity_mm2_per_s": 2.5, "isochoric_heat_capacity_MJ_per_m3_K": 3.19, "heat_carriers": {"median_free_path_nm": 24, "median_speed_km_per_s": 3.8, "median_lifetime_ps": 6.4, "percent_of_heat_capacity_that_carries_half_the_heat": 0.97}, "frequency_below_which_heat_is_carried_cm-1": {"50%": 88, "90%": 358}, "percent_of_heat_by_frequency_cm-1": {"0 to 100": 56, "100 to 200": 24, "200 to 300": 7, "300 to 400": 4, "400 to 500": 3, "500 to 600": 2, "over 600": 4}, "percent_of_heat_by_branch": {"1": 25, "2": 23, "3": 14, "4": 3, "5": 2, "6": 3, "7 to 72": 29}, "modes_that_carry_the_most_heat": [{"branch": 3, "at": "q = (1/3, 0, 0)", "equivalent_wavevectors": 2, "frequency_cm-1": 76, "speed_km_per_s": 8.4, "lifetime_ps": 14, "percent_of_heat": 2.9}, {"branch": 2, "at": "q = (1/3, 1/7, 1/7)", "equivalent_wavevectors": 8, "frequency_cm-1": 62, "speed_km_per_s": 4.5, "lifetime_ps": 16, "percent_of_heat": 2.6}, {"branch": 2, "at": "q = (0, 1/7, 1/7)", "equivalent_wavevectors": 4, "frequency_cm-1": 45, "speed_km_per_s": 4.2, "lifetime_ps": 31, "percent_of_heat": 2.5}, {"branch": 1, "at": "q = (1/3, 1/7, 0)", "equivalent_wavevectors": 4, "frequency_cm-1": 41, "speed_km_per_s": 3.7, "lifetime_ps": 37, "percent_of_heat": 2.4}, {"branch": 2, "at": "q = (1/3, 0, 1/7)", "equivalent_wavevectors": 4, "frequency_cm-1": 56, "speed_km_per_s": 4.6, "lifetime_ps": 23, "percent_of_heat": 2.4}, {"branch": 3, "at": "q = (0, 1/7, 0)", "equivalent_wavevectors": 2, "frequency_cm-1": 46, "speed_km_per_s": 6.8, "lifetime_ps": 24, "percent_of_heat": 2.3}, {"branch": 1, "at": "q = (0, 1/7, 0)", "equivalent_wavevectors": 2, "frequency_cm-1": 26, "speed_km_per_s": 4.0, "lifetime_ps": 65, "percent_of_heat": 2.1}, {"branch": 3, "at": "q = (0, 0, 1/7)", "equivalent_wavevectors": 2, "frequency_cm-1": 70, "speed_km_per_s": 8.5, "lifetime_ps": 11, "percent_of_heat": 2.0}], "heat_capacity_weighted_anharmonic_linewidth_percent_of_frequency": 1.7, "cubic_forces_at_classical_thermal_displacements_percent_of_harmonic": 20, "four_phonon_percent_of_heat_carrying_phonons_scattering": 11, "tunnelling_percent_of_conductivity": 10}, "ground_state": {"method": "r²SCAN+U", "program": "dft", "energy_above_hull_meV_per_atom": 103, "magnetic_order": "antiferromagnetic"}, "notes_on_the_results": {"notes": ["The conductivity would be 13% higher without four-phonon scattering, and unchanged in the relaxation-time approximation.", "Our own correction for the longest sound waves, which phono3py's mesh samples poorly, gives 12% of the conductivity.", "Tunnelling isn't calculated again for the mean values without four-phonon scattering, with one isotope of each element and in grains, but is held at 0.76 W/(m K).", "By the fitted force constants, the lowest optical mode at Γ is 83 cm⁻¹, with 65% of its kinetic energy on O (48% on O3 and 17% on O2), 20% on V and 15% on Al (14% on Al2); and the lowest mode of the waves that double the cell, at q = (1/2, 1/2, 0), is 89 cm⁻¹, moving the atoms mostly along c, with 52% of its kinetic energy on O (41% on O3), 29% on Al (15% on Al1 and 14% on Al2) and 19% on V.", "A separate calculation of its harmonic spectrum, by frozen waves, found no imaginary mode at its own wavevectors.", "The remaining notes are on the crystal's structure and ground state.", "The lowest calculated mixture of competing phases rests on the fitted energy of V, with which that metal's compounds are usually off by 0.1 eV for each of its atoms, and seldom by over 0.3. Alloys and other metal-rich compounds of V are left out in r²SCAN+U, and one of them might lower the mixture."]}, "run_times": {"this_property": ["Drawing of randomly displaced supercells: 2 s on 4 vCPUs (Intel Xeon).", "r²SCAN+U single point, 62 runs (spin-polarised): from 22 s (72 atoms, 2×2×2 k-mesh) to 1.7 min (120 atoms, 12 k-points) on 16 vCPUs, summing to 50 min.", "PBEsol+U single point (24 atoms, 36 k-points, spin-polarised): 20 s on 4 vCPUs (AMD EPYC).", "PBEsol+U single point (24 atoms, 160 k-points, spin-polarised): 21 s on 16 vCPUs (AMD EPYC).", "PBEsol+U relaxation (24 atoms, 36 k-points, spin-polarised, 6 steps): 17 s on 16 vCPUs (AMD EPYC).", "PBEsol+U single point with band energies, 2 runs (24 atoms, 160 k-points, spin-polarised): 21 s (bands at 8 k-points) and 28 s (bands at 58 k-points) on 16 vCPUs (AMD EPYC).", "PBEsol+U DFPT permittivity and Born charges with their ground state (24 atoms, 96 k-points, 384-point k-mesh for the field's response in a reduced basis, spin-polarised): 6.2 min on 16 vCPUs (AMD EPYC).", "phono3py and FourPhonon, phonon Boltzmann transport with three-phonon scattering and randomly sampled four-phonon processes, after a fit of force constants to given forces (24 atoms, 294 three-phonon q-points): 4.7 min on 16 vCPUs (AMD EPYC).", "Together these used 17 vCPU-hours."]}}